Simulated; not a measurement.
{"formula": "Tl2VBr4Cl2", "space_group": "C2/m", "property": "band gap", "method": {"name": "HSE06, without phonons or spin–orbit coupling, but for the values that name the coupling", "program": "dft", "known_error": "In our tests on 44 magnetic insulators of 3d metals, HSE06 missed the measured gap, mostly an edge of absorption, by 0.7 eV on average, and was usually too wide."}, "notes": ["Whether the gap is direct is judged in the zone of the magnetic cell, which is twice as large as the crystal's primitive cell and folds its bands.", "HSE06 can hold up moments and open a false gap in a compound that is really a metal, as many with one d electron or a mixed valence are.", "That is with the moments along c, and is only an estimate, since a magnet's band edges may be other states in the two methods.", "The remaining notes are on the crystal's structure and ground state.", "r²SCAN+U+rVV10 can choose the wrong magnetic order, or give one to a crystal that really has none.", "A U can give moments to a compound with one d electron that really has none, as it does the metal SrVO₃, and VO₂, whose ions really pair."], "caution": "The crystal's structure or ground state is in some doubt; see the notes after the results.", "values": {"band_gap_eV": 1.75, "gap_type": "indirect", "least_direct_gap_eV": 1.87, "band_gap_with_spin_orbit_eV": 1.73, "sizes_of_the_largest_moments_within_atomic_spheres_μB": {"V": 0.96}}, "structure": {"cell": {"a": 11.654, "b": 7.272, "c": 5.897, "beta": 94.21}, "sites": [["Tl", "4i", 0.3499, 0, 0.7389], ["V", "2a", 0, 0, 0], ["Br", "8j", 0.1046, 0.2479, 0.7969], ["Cl", "4i", 0.1399, 0, 0.2793]], "relaxed_in": "r²SCAN+U+rVV10 (U = 1 eV on V)", "starting_structure": "a calculated one from the Alexandria database"}, "ground_state": {"method": "r²SCAN+U+rVV10", "program": "dft", "energy_above_hull_meV_per_atom": 39, "band_gap_eV": 0.82, "band_gap_with_spin_orbit_eV": 0.8, "magnetic_order": "antiferromagnetic", "kind_of_order_is_decided_in_this_method": false}, "notes_on_the_results": {"notes": ["The gap with spin–orbit coupling is HSE06's, less the 0.02 eV that the coupling takes from the gap in r²SCAN+U+rVV10 on this structure.", "The remaining notes are on the crystal's structure and ground state.", "The crystal's strongest bonds, judged by their lengths, formed layers before its relaxation, and now form a three-dimensional network.", "The magnetic order is undecided, since the lowest states are too close to rank with confidence.", "The gap depends on the order: in r²SCAN+U+rVV10 and on the same k-points, another state, with a net moment of 1.0 μB per formula unit, has a gap that is 0.15 eV narrower."]}, "run_times": {"this_property": ["HSE06 single point with band energies (18 atoms, 18 k-points, bands at 10 k-points, spin-polarised): 50 s on 16 vCPUs (AMD EPYC)."]}}